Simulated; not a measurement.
{"formula": "MnIr3", "space_group": "P6_3/mmc", "property": "altermagnetism and spin splitting", "method": {"name": "r²SCAN", "program": "dft", "known_error": "Its classing of a given order agreed with a second analysis for all 137 antiferromagnets in our tests, so it is as sure as the calculated order and structure."}, "notes": ["The values leave out spin–orbit coupling.", "The remaining notes are on the crystal's structure and ground state.", "r²SCAN can give a metal moments that are too large, or that the real one lacks, and can choose the wrong order."], "caution": "The crystal's structure or ground state is in some doubt; see the notes after the results.", "structure": {"cell": {"a": 5.441, "c": 4.333}, "sites": [["Mn", "2c", "1/3", "2/3", 0.25], ["Ir", "6h", 0.8317, 0.6634, 0.25]], "relaxed_in": "r²SCAN", "starting_structure": "a calculated one from the Materials Project"}, "values": {"is_altermagnet": false, "largest_spin_moment_within_a_sphere_μB": 3.32}, "ground_state": {"method": "r²SCAN", "program": "dft", "energy_above_hull_meV_per_atom": 54, "magnetic_order": "antiferromagnetic"}, "notes_on_the_results": {"notes": ["In the calculated order, spins are opposed in 1/3 of the Mn–Mn pairs at 3.82 Å and in none at 4.33 Å. The real crystal's pattern can be another.", "It isn't an altermagnet, since a translation takes one spin's atoms to the other's, which makes the two spins' bands the same at every k-point. None of the orders that were searched is one.", "The remaining notes are on the crystal's structure and ground state.", "Another structure of this formula, one built by analogy with a form of FeIr₃, in space group I4/mmm, lies 38 meV per atom below the crystal.", "In its magnetic order, a distortion shifts atoms by up to 0.03 Å, which is averaged out in the structure that is given."]}}